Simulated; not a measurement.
{"material": "amorphous SiO₂/largely crystalline HfO₂ with an oxide layer of 75% V and 25% Ta", "family": "dipole layers between amorphous silica and largely crystalline hafnia", "design": {"dopant": "Ta", "codopant": "V", "share": 75}, "added_cations_1e14_per_cm2": {"Ta": 1.81, "V": 5.44}, "method": "Learned potentials made this structure. NEP89 quenched the two films, and PET-MAD relaxed them, and then, with every mass set to 25 u, melted the middle of the stack at 5000 K, held it at 3200 K for 4.5 ps, cooled it to 1400 K in 9 ps and then to 100 K, and relaxed it. r²SCAN at 500 eV (PAW, Γ point, dipole correction) then relaxed it for up to 12 steps, towards 0.12 eV/Å. Atoms tagged 0 stayed where the potentials put them, and those tagged 2 moved as one body. The undoped stacks' and crystalline oxides' values were calculated beforehand in the DFT code, with the same PAW files. A threshold shift is the vacuum step of a blank, which is the same stack with a layer of HfO₂, less this stack's.", "check_against_measurements": "This method missed its check: for six elements, differences between mean shifts were 0.32 V off, where 0.25 was allowed and predicting no change gives 0.44. That supports a large change's direction, and not its size. The other quantities are unchecked. No measured shift was compared for V.", "limits": "There is no silicon channel, gate metal or fixed charge, and the layer was put at the interface by hand. The potentials have no explicit long-range electrostatics. PET-MAD's energies favour large dipoles more than r²SCAN's do, so it probably exaggerates differences between layers. The slab's free faces can set its gap. The melt's height is fixed by an assumed volume for each oxide, which the added thickness mostly repeats.", "note": "This is one small glass. Its step scatters from glass to glass by 0.6 to 1.2 V, depending on the layer, so only the mean of many is a prediction. A state's shares are as the DFT code divides it among the atoms, and another division would give other shares.", "zero_of_the_shifts": "The blank only adds HfO₂ to HfO₂, which should shift nothing, yet its vacuum step lies 0.26 ± 0.05 V from that of the stack with no layer, for an unknown cause. So the zero of these shifts is unsure by about that much, and those from the blank were mostly more negative than the measured ones.", "threshold_shift_of_all_cells_V": {"mean": -0.383, "standard_error": 0.068, "cells": 124, "mean_from_the_stack_with_no_layer": -0.123}, "r2SCAN": {"vacuum_step_hafnia_less_silica_eV": -1.012, "slab_gap_eV": 2.596, "highest_filled_state_shares": {"O": 0.95, "Si": 0.0, "Hf": 0.05, "V": 0.0, "Ta": 0.0}, "lowest_empty_state_shares": {"O": 0.27, "Si": 0.0, "Hf": 0.01, "V": 0.7, "Ta": 0.01}, "threshold_shift_V": -0.405, "largest_force_left_eV_per_angstrom": 0.105, "dopants": {"Ta": {"effective_coordination_number": 4.94, "oxygen_bond_angstrom": 1.926, "share_of_its_oxygens_on_Si": 0.44, "share_of_its_oxygens_on_Hf": 0.11}, "V": {"effective_coordination_number": 3.78, "oxygen_bond_angstrom": 1.719, "share_of_its_oxygens_on_Si": 0.29, "share_of_its_oxygens_on_Hf": 0.24}}, "Si_O_Si_bridges": 42, "oxygens_on_one_Si": 12, "O_O_bonds": 0}, "structure_from_the_learned_potentials": {"cell_angstrom": [10.5, 10.5, 30.0], "elements": "O O O O O O Si O O O O O Si Si O O Si O O Si O O Si Si O O O Si O Si Si O O O O O Si O O O Si O O Si Si Si O Si Si Si Si Si O O Si Si O O O O O Si O O Si O O O O O O O Hf O Hf Hf O Hf Hf Hf O Hf O O O O O O O Hf Hf O Hf Hf O O O O Hf O O O Hf O O O O Hf O O O O O Hf O O O Hf Hf Hf O Hf O O O Hf Hf O O O O O O O O O O Hf Hf O O O Hf O O V O O O O O V V O O O O O V O V O Ta O O O V O O O Ta O", "tags": "1101110100001111010000111111010101100110101000101111100111111001100000012111212122221221212121112122112121121112211121111222212211221222212111221111111111111111111111111111", "positions_angstrom": [[7.671, 2.401, 9.16], [2.262, 7.932, 14.327], [5.738, 10.232, 6.281], [4.138, 9.514, 15.498], [9.069, 10.175, 17.438], [4.05, 0.402, 10.766], [6.43, 6.566, 7.509], [9.92, 4.833, 12.903], [1.25, 0.537, 7.394], [0.655, 1.933, 5.274], [3.642, 8.702, 6.719], [6.142, 5.999, 9.031], [6.201, 6.392, 13.871], [5.011, 6.659, 10.017], [10.046, 1.408, 9.068], [5.996, 10.079, 12.27], [0.728, 7.141, 7.91], [2.225, 1.792, 9.459], [9.621, 7.134, 5.364], [8.644, 1.46, 8.248], [10.139, 5.967, 7.668], [3.02, 0.403, 5.601], [3.606, 5.453, 12.427], [9.056, 9.976, 11.36], [10.451, 7.301, 13.333], [8.177, 3.573, 11.454], [1.208, 5.489, 14.791], [9.798, 3.248, 17.286], [0.461, 9.756, 5.168], [6.549, 8.607, 12.011], [0.999, 1.764, 8.431], [4.208, 5.591, 10.924], [2.16, 6.698, 7.258], [0.924, 7.389, 9.503], [6.041, 2.042, 11.262], [4.944, 6.432, 6.795], [1.363, 0.512, 5.778], [5.32, 0.103, 17.444], [7.994, 8.769, 11.318], [7.773, 0.113, 8.022], [3.15, 0.44, 9.469], [8.379, 9.39, 5.852], [7.22, 5.4, 13.086], [7.14, 9.61, 6.909], [4.124, 10.233, 6.659], [3.674, 7.267, 7.43], [4.342, 1.316, 13.181], [10.28, 2.947, 6.259], [0.646, 5.822, 13.321], [0.557, 5.6, 16.259], [1.082, 8.83, 10.206], [7.568, 2.253, 10.769], [8.084, 3.189, 14.048], [0.056, 8.493, 7.315], [9.87, 8.713, 5.862], [5.132, 0.847, 11.86], [10.159, 9.58, 10.251], [2.005, 5.792, 12.398], [3.754, 3.924, 12.923], [9.917, 4.437, 16.212], [8.386, 0.914, 11.18], [9.252, 5.818, 6.311], [8.962, 2.128, 6.797], [5.626, 7.77, 10.998], [8.384, 4.287, 12.888], [9.746, 4.379, 5.668], [3.961, 7.389, 9.025], [6.796, 8.162, 7.572], [7.65, 5.815, 6.717], [4.055, 0.388, 8.152], [0.745, 3.134, 7.574], [2.194, 9.652, 9.415], [5.178, 6.604, 23.301], [1.504, 4.051, 20.571], [5.232, 0.375, 19.562], [8.579, 5.479, 19.534], [5.178, 2.72, 24.775], [6.974, 8.26, 20.692], [3.428, 4.016, 24.405], [1.78, 0.265, 19.204], [1.678, 2.721, 24.777], [6.93, 9.268, 24.402], [10.428, 0.238, 23.016], [6.928, 2.767, 22.82], [5.166, 9.399, 21.011], [5.181, 7.973, 24.772], [5.178, 10.413, 24.827], [5.136, 4.132, 21.15], [3.426, 2.766, 22.82], [1.909, 5.588, 19.307], [3.428, 9.267, 24.402], [3.666, 9.467, 18.957], [6.926, 4.017, 24.404], [10.376, 2.766, 20.68], [6.872, 9.623, 19.228], [1.757, 6.864, 21.148], [3.428, 0.239, 23.013], [2.115, 0.171, 17.03], [8.676, 6.603, 23.302], [10.432, 8.017, 22.816], [0.628, 2.336, 17.117], [8.626, 1.567, 21.13], [10.429, 9.264, 24.404], [1.679, 1.6, 21.142], [3.43, 5.489, 23.015], [10.431, 6.406, 19.385], [5.166, 1.648, 21.176], [1.678, 6.603, 23.3], [10.403, 7.053, 16.568], [8.707, 4.107, 21.026], [5.492, 7.87, 17.333], [8.679, 7.972, 24.773], [8.678, 10.414, 24.832], [6.917, 2.994, 20.757], [9.738, 3.754, 18.824], [8.162, 8.118, 16.619], [10.429, 2.764, 22.822], [8.495, 0.369, 19.288], [0.02, 8.04, 20.614], [3.367, 2.943, 20.693], [1.789, 2.163, 12.37], [5.18, 1.354, 23.302], [3.43, 8.016, 22.818], [1.678, 5.162, 24.828], [5.178, 5.163, 24.829], [5.175, 5.489, 19.696], [1.678, 1.353, 23.304], [8.68, 2.722, 24.777], [3.598, 4.307, 19.164], [3.421, 1.491, 19.263], [8.675, 5.163, 24.831], [6.927, 5.489, 23.015], [3.551, 6.808, 19.292], [6.932, 8.018, 22.817], [1.678, 7.971, 24.771], [6.931, 0.241, 23.014], [1.679, 10.412, 24.83], [3.475, 8.23, 20.713], [10.427, 4.017, 24.406], [1.707, 9.369, 20.672], [5.254, 6.884, 21.192], [8.621, 6.87, 21.141], [8.68, 1.354, 23.305], [10.426, 5.489, 23.017], [2.44, 2.511, 15.051], [2.502, 8.987, 15.614], [0.367, 9.38, 15.659], [8.152, 5.688, 17.441], [6.893, 6.879, 19.145], [8.477, 2.371, 16.891], [6.643, 7.884, 13.442], [4.485, 9.19, 17.254], [3.001, 2.427, 13.349], [1.612, 5.256, 17.403], [1.884, 10.476, 14.22], [6.809, 4.363, 19.257], [10.042, 1.388, 14.845], [6.409, 6.249, 15.483], [8.387, 1.863, 15.157], [4.634, 6.22, 13.441], [7.125, 6.903, 16.98], [9.809, 9.982, 12.804], [0.808, 9.01, 13.39], [7.37, 0.684, 14.924], [6.883, 1.636, 19.241], [10.451, 1.147, 19.339], [9.998, 8.764, 17.039], [2.729, 8.098, 16.977], [8.913, 9.319, 20.568], [1.63, 8.782, 11.739], [1.247, 1.226, 15.695], [0.419, 8.899, 18.533]]}, "structure_after_r2SCAN": {"cell_angstrom": [10.5, 10.5, 30.0], "elements": "O O O O O O Si O O O O O Si Si O O Si O O Si O O Si Si O O O Si O Si Si O O O O O Si O O O Si O O Si Si Si O Si Si Si Si Si O O Si Si O O O O O Si O O Si O O O O O O O Hf O Hf Hf O Hf Hf Hf O Hf O O O O O O O Hf Hf O Hf Hf O O O O Hf O O O Hf O O O O Hf O O O O O Hf O O O Hf Hf Hf O Hf O O O Hf Hf O O O O O O O O O O Hf Hf O O O Hf O O V O O O O O V V O O O O O V O V O Ta O O O V O O O Ta O", "tags": "1101110100001111010000111111010101100110101000101111100111111001100000012111212122221221212121112122112121121112211121111222212211221222212111221111111111111111111111111111", "positions_angstrom": [[7.715, 2.332, 9.271], [2.374, 7.707, 14.487], [5.738, 10.232, 6.281], [4.302, 9.096, 15.762], [9.174, 9.836, 17.718], [4.171, 0.546, 10.751], [6.43, 6.566, 7.509], [10.126, 4.66, 13.067], [1.25, 0.537, 7.394], [0.655, 1.933, 5.274], [3.642, 8.702, 6.719], [6.142, 5.999, 9.031], [6.379, 6.225, 13.942], [5.006, 6.636, 10.03], [10.054, 1.379, 9.057], [6.005, 9.965, 12.296], [0.728, 7.141, 7.91], [2.229, 1.797, 9.457], [9.621, 7.134, 5.364], [8.644, 1.46, 8.248], [10.139, 5.967, 7.668], [3.02, 0.403, 5.601], [3.719, 5.298, 12.502], [9.158, 9.877, 11.498], [10.567, 7.12, 13.577], [8.397, 3.463, 11.549], [1.352, 5.255, 15.014], [9.921, 2.916, 17.505], [0.461, 9.756, 5.168], [6.6, 8.505, 12.057], [0.999, 1.764, 8.431], [4.236, 5.56, 10.974], [2.16, 6.698, 7.258], [0.969, 7.396, 9.496], [6.209, 1.994, 11.469], [4.944, 6.432, 6.795], [1.363, 0.512, 5.778], [5.448, -0.428, 17.751], [8.069, 8.692, 11.419], [7.773, 0.113, 8.022], [3.197, 0.478, 9.504], [8.379, 9.39, 5.852], [7.447, 5.275, 13.174], [7.14, 9.61, 6.909], [4.124, 10.233, 6.659], [3.674, 7.267, 7.43], [4.407, 1.18, 13.273], [10.28, 2.947, 6.259], [0.808, 5.663, 13.553], [0.734, 5.306, 16.511], [1.167, 8.782, 10.299], [7.714, 2.166, 10.889], [8.297, 3.027, 14.155], [0.056, 8.493, 7.315], [9.87, 8.713, 5.862], [5.226, 0.8, 11.93], [10.255, 9.544, 10.367], [2.141, 5.714, 12.6], [3.717, 3.729, 12.903], [10.109, 4.134, 16.477], [8.518, 0.826, 11.311], [9.252, 5.818, 6.311], [8.962, 2.128, 6.797], [5.673, 7.719, 11.004], [8.589, 4.136, 13.007], [9.746, 4.379, 5.668], [3.961, 7.389, 9.025], [6.796, 8.162, 7.572], [7.65, 5.815, 6.717], [4.055, 0.388, 8.152], [0.745, 3.134, 7.574], [2.276, 9.664, 9.568], [5.314, 6.056, 23.613], [1.62, 3.526, 20.845], [5.368, -0.156, 19.864], [8.691, 4.991, 19.806], [5.313, 2.172, 25.086], [7.1, 7.724, 21.008], [3.563, 3.468, 24.716], [1.901, -0.235, 19.494], [1.814, 2.173, 25.088], [7.065, 8.719, 24.714], [10.564, -0.31, 23.328], [7.063, 2.219, 23.132], [5.274, 8.866, 21.308], [5.316, 7.424, 25.084], [5.313, 9.865, 25.138], [5.262, 3.603, 21.443], [3.561, 2.218, 23.131], [2.034, 5.086, 19.587], [3.564, 8.719, 24.714], [3.777, 8.942, 19.234], [7.061, 3.468, 24.716], [10.506, 2.272, 20.981], [7.018, 9.109, 19.565], [1.887, 6.323, 21.445], [3.564, -0.309, 23.324], [2.268, -0.172, 17.263], [8.811, 6.055, 23.614], [10.567, 7.469, 23.128], [0.722, 1.958, 17.362], [8.766, 1.042, 21.443], [10.564, 8.716, 24.715], [1.815, 1.068, 21.447], [3.565, 4.941, 23.327], [10.553, 5.954, 19.654], [5.307, 1.112, 21.483], [1.813, 6.055, 23.612], [10.553, 6.742, 16.816], [8.85, 3.594, 21.299], [5.556, 7.321, 17.605], [8.814, 7.424, 25.085], [8.813, 9.865, 25.143], [7.051, 2.475, 21.065], [9.869, 3.334, 19.068], [8.293, 7.75, 17.004], [10.564, 2.216, 23.134], [8.638, -0.149, 19.631], [0.151, 7.523, 20.938], [3.493, 2.416, 20.998], [1.842, 1.822, 12.537], [5.315, 0.805, 23.613], [3.565, 7.468, 23.129], [1.813, 4.614, 25.139], [5.313, 4.615, 25.141], [5.3, 4.971, 19.994], [1.813, 0.805, 23.616], [8.815, 2.174, 25.089], [3.709, 3.796, 19.478], [3.561, 0.97, 19.574], [8.81, 4.614, 25.142], [7.062, 4.941, 23.326], [3.669, 6.303, 19.582], [7.067, 7.469, 23.128], [1.813, 7.423, 25.083], [7.066, -0.307, 23.326], [1.814, 9.864, 25.141], [3.595, 7.702, 21.02], [10.562, 3.469, 24.718], [1.828, 8.841, 20.953], [5.372, 6.344, 21.502], [8.75, 6.332, 21.45], [8.815, 0.806, 23.617], [10.561, 4.941, 23.328], [2.496, 2.2, 15.198], [2.642, 8.691, 15.824], [0.477, 9.121, 15.908], [8.162, 5.226, 17.672], [7.011, 6.385, 19.465], [8.576, 2.129, 17.008], [6.688, 7.738, 13.469], [4.582, 8.68, 17.537], [3.036, 2.236, 13.49], [1.794, 4.928, 17.648], [2.024, 10.175, 14.433], [6.946, 3.857, 19.577], [10.17, 1.101, 15.056], [6.636, 6.078, 15.548], [8.531, 1.682, 15.272], [4.824, 5.935, 13.526], [7.238, 6.505, 17.176], [9.925, 9.798, 12.939], [0.919, 8.817, 13.525], [7.478, 0.543, 15.01], [7.031, 1.12, 19.549], [10.591, 0.694, 19.621], [10.123, 8.446, 17.289], [2.797, 7.754, 17.182], [9.056, 8.786, 20.89], [1.688, 8.6, 11.841], [1.36, 0.885, 15.937], [0.539, 8.524, 18.788]]}, "run_times": ["melt and quench of 2 cells with the learned potential PET-MAD, 64 runs (172 atoms): 4,335 to 5,712 s each on 4 vCPUs (AMD EPYC).", "r²SCAN relaxation, 128 runs (172 atoms): 114 to 1,247 s each on 16 vCPUs (AMD EPYC, Intel Xeon).", "HSE06 single point, 4 runs (172 atoms): 740 to 2,369 s each on 16 vCPUs (AMD EPYC, Intel Xeon)."]}